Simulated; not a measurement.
{"formula": "C13H13CuKN2O3S", "space_group": "P-1", "property": "band gap", "method": {"name": "HSE06, without phonons or spin–orbit coupling", "program": "dft", "known_error": "In our tests on nine magnetic oxides of copper, HSE06's gap was always wider than the measured one, by 1.4 eV on average."}, "notes": ["Excitations within a partly filled d shell can absorb light far below this gap.", "Coordinates of k are in the reciprocal axes of the conventional cell.", "The remaining notes are on the crystal's structure and ground state.", "r²SCAN binds monovalent Cu in oxides too weakly against divalent Cu and the metal, by about 0.1 eV for each Cu atom in our test against measurement. So it makes Cu₂O unstable against CuO and Cu, though the real one is stable.", "r²SCAN+rVV10 can choose the wrong magnetic order, or give one to a crystal that really has none."], "caution": "The crystal's structure or ground state is in some doubt; see the notes after the results.", "values": {"band_gap_eV": 3.06, "gap_type": "direct", "valence_top_at": "zone-boundary point k = (0, 0, 0.5)", "conduction_bottom_at": "zone-boundary point k = (0, 0, 0.5)", "least_direct_gap_eV": 3.06, "sizes_of_the_largest_moments_within_atomic_spheres_μB": {"Cu": 0.71}}, "structure": {"cell": {"a": 8.367, "b": 9.53, "c": 9.872, "alpha": 75.9, "beta": 72.57, "gamma": 69.68}, "sites": [["K", "2i", 0.1221, 0.1694, 0.4312], ["Cu", "2i", 0.3299, 0.4485, 0.4163], ["C", "2i", 0.0393, 0.4315, 0.6691], ["C", "2i", 0.0352, 0.9254, 0.8373], ["C", "2i", 0.1035, 0.7728, 0.8311], ["C", "2i", 0.1418, 0.0195, 0.7664], ["C", "2i", 0.2773, 0.709, 0.7564], ["C", "2i", 0.2909, 0.7523, 0.3897], ["C", "2i", 0.3129, 0.9615, 0.6929], ["C", "2i", 0.3293, 0.2221, 0.9465], ["C", "2i", 0.3314, 0.5494, 0.7557], ["C", "2i", 0.3752, 0.7634, 0.0602], ["C", "2i", 0.3875, 0.8043, 0.686], ["C", "2i", 0.4744, 0.6951, 0.2942], ["C", "2i", 0.4844, 0.7921, 0.1433], ["O", "2i", 0.2098, 0.6537, 0.4559], ["O", "2i", 0.2267, 0.8881, 0.4008], ["O", "2i", 0.4503, 0.2442, 0.3841], ["N", "2i", 0.159, 0.3773, 0.5788], ["N", "2i", 0.4871, 0.4678, 0.7016], ["H", "2i", 0.0245, 0.6969, 0.8855], ["H", "2i", 0.0976, 0.0277, 0.1035], ["H", "2i", 0.0889, 0.1403, 0.7696], ["H", "2i", 0.2281, 0.495, 0.8052], ["H", "2i", 0.2466, 0.2057, 0.8882], ["H", "2i", 0.2417, 0.77, 0.1229], ["H", "2i", 0.2666, 0.332, 0.9832], ["H", "2i", 0.3326, 0.1366, 0.0431], ["H", "2i", 0.3682, 0.846, 0.9621], ["H", "2i", 0.3949, 0.0349, 0.6375], ["H", "2i", 0.4338, 0.6507, 0.0287], ["H", "2i", 0.426, 0.9079, 0.1679], ["H", "2i", 0.4337, 0.2859, 0.6577], ["S", "2i", 0.125, 0.4976, 0.2067]], "relaxed_in": "r²SCAN+rVV10", "starting_structure": "a measured one from the Crystallography Open Database"}, "ground_state": {"method": "r²SCAN+rVV10", "program": "dft", "energy_above_hull_meV_per_atom": 183, "band_gap_eV": 1.63, "magnetic_order": "ferromagnetic", "kind_of_order_is_decided_in_this_method": false}, "notes_on_the_results": {"notes": ["Both edges belong to the minority spin.", "The remaining notes are on the crystal's structure and ground state.", "The magnetic order is undecided, since the lowest states are too close to rank with confidence."]}, "run_times": {"this_property": ["HSE06 single point with band energies (68 atoms, 12 k-points, bands at 8 k-points, spin-polarised): 69 s on 32 vCPUs (AMD EPYC)."]}}